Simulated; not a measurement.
{"subject": "Segregation of W to the coincidence interface of Ru(0001) with two sheets of graphene", "series": ["Guests at the coincidence interface of Ru(0001) with two sheets of graphene, in which the guest changes", "W at the interfaces of Ru (hcp), in which the other material or the faces that meet changes"], "method": "Plane-wave PAW r²SCAN+rVV10, at a cutoff of 450 eV, with no spin–orbit coupling, zero-point energy or entropy. The periodic cell has 155 sites and one guest for every 0.82 nm² of the interface, 9.7 Å from its images. Its size is fixed, and its second interface, whose atoms are held, is 15.4 Å away across the Ru. The learned potential PET-MAD proposed forms at the interface from 25 starts. r²SCAN+rVV10 relaxed 7 of those forms, mostly the likeliest to be lowest. The perfect crystal, in a cell of 96 sites, was searched likewise. The starts had the guest both on sites and in holes, and an atom that it replaces goes to the perfect crystal. A guest beside a vacancy wasn't tried, and a large one may lie lower there. Nor was it tried on the sites of the C or inside that, where it may lie lower. Relaxations ran to 0.015 eV/Å, looser than the program's default, on 6 k-points with a Gaussian smearing of 0.25 eV. Each energy is a single point on 31 k-points, at a smearing of 0.15 eV, with a search for lower electronic states, extrapolated to no smearing. In those the program solves a few k-points and interpolates to the rest, which isn't its default, and the search's trials take a coarser mesh. The other cells' meshes are about as dense. The other methods are such single points on r²SCAN+rVV10's lowest structures, scaled to their own volume of Ru: rev-vdW-DF2 (390 eV, lengths × 1.0054) and RPBE+D4 (390 eV, lengths × 1.0022). Neighbours are an element's atoms up to 1.25 times as far as its nearest. A segregation energy is a form's energy less that of the guest's lowest form in the perfect crystal, so a negative one means that the interface binds it. Whether the guest would dissolve or precipitate isn't tested.", "known_errors": "In our tests on 6 cases at interfaces, twice the area moved the lowest segregation energy by 0.04 eV on average (8% of the mean size, and at most 0.11 eV), and the change in the work of separation by 0.07 eV on average (8% of the mean size, and at most 0.18 eV). Harder searches on other potentials found a form over 0.05 eV lower, in the bulk or at the interface, in none of 20 random cases, and on the faces in 4 of 20. None of those tests had a compound wire or SiO2. ", "lab_check": "Too few measurements could be compared to pass or fail our segregation energies at interfaces. Against the only one, a loosely measured enthalpy at Al's interface with Al₂O₃, r²SCAN bound the guest too weakly, by 57% of the measured size.", "clean_interface": {"method": "r²SCAN+rVV10", "surface_cells_of_wire_and_partner": [13, 16], "angle_between_their_shortest_lattice_vectors_deg": 13.9, "wire_strain_percent": 0, "partner_principal_strains_percent": [-1.0, -1.0], "wire_thickness_A": 15.4, "partner_thickness_A": 6.3, "wire_atoms_in_a_full_layer": 13, "wire_atoms_added_at_the_interface": 0, "wires_outer_layers": [{"atoms": 13, "spacing_from_the_partners_first_layer_A": 2.46}], "pairs_across_the_interface": {"Ru-C": {"shortest_A": 2.22, "within_2.66_A": {"pairs_per_nm2": 19.5, "mean_A": 2.38}}}, "work_of_separation_J_m2": 0.72, "work_of_parting_one_layer_within_the_wire_J_m2": 6.76, "found_by": "learned potentials' searches over translations and the number of the wire's atoms, with the lowest forms relaxed in r²SCAN+rVV10. The orientation and termination were chosen, and the interface was kept sharp."}, "doubts": ["Some of these results are doubtful; see the notes after them."], "in_the_perfect_crystal": [{"form": "in place of Ru", "r²SCAN+rVV10": {"site_without_the_guest": {"neighbours": "12 Ru at a mean 2.66 Å", "Voronoi_volume_A3": 13.4}, "guest_to_neighbours_A": {"Ru": [2.65, 2.65, 2.65, 2.65, 2.65, 2.65, 2.71, 2.71, 2.71, 2.71, 2.71, 2.71]}, "guest_Voronoi_volume_A3": 13.6, "largest_move_of_the_host_A": 0.02, "guest_Bader_charge_e": 0.91, "guest_Hirshfeld_moment_muB": 0.0}, "rev-vdW-DF2": {"guest_Hirshfeld_moment_muB": 0.0}, "RPBE+D4": {"guest_Hirshfeld_moment_muB": 0.0}}], "at_the_interface": [{"form": "in place of Ru, 3.3 Å from the plane", "such_places_per_nm2": 1.22, "r²SCAN+rVV10": {"site_without_the_guest": {"neighbours": "12 Ru at a mean 2.65 Å", "Voronoi_volume_A3": 13.2}, "guest_to_neighbours_A": {"Ru": [2.58, 2.58, 2.58, 2.67, 2.67, 2.67, 2.71, 2.71, 2.71, 2.71, 2.71, 2.71]}, "guest_Voronoi_volume_A3": 13.4, "largest_move_of_the_host_A": 0.04, "guest_Bader_charge_e": 0.99, "guest_Hirshfeld_moment_muB": 0.0, "segregation_energy_eV": -0.4}, "rev-vdW-DF2": {"guest_Hirshfeld_moment_muB": 0.0}, "RPBE+D4": {"guest_Hirshfeld_moment_muB": 0.0}}, {"form": "in place of Ru, 3.3 Å from the plane", "such_places_per_nm2": 3.66, "r²SCAN+rVV10": {"site_without_the_guest": {"neighbours": "12 Ru at a mean 2.65 Å", "Voronoi_volume_A3": 13.2}, "guest_to_neighbours_A": {"Ru": [2.57, 2.58, 2.61, 2.67, 2.67, 2.68, 2.7, 2.71, 2.71, 2.71, 2.71, 2.71]}, "guest_Voronoi_volume_A3": 13.5, "largest_move_of_the_host_A": 0.06, "guest_Bader_charge_e": 0.99, "guest_Hirshfeld_moment_muB": 0.0, "segregation_energy_eV": -0.4}}, {"form": "in place of Ru, 3.3 Å from the plane", "such_places_per_nm2": 3.66, "r²SCAN+rVV10": {"site_without_the_guest": {"neighbours": "12 Ru at a mean 2.65 Å", "Voronoi_volume_A3": 13.2}, "guest_to_neighbours_A": {"Ru": [2.56, 2.56, 2.61, 2.66, 2.67, 2.67, 2.7, 2.71, 2.71, 2.71, 2.71, 2.71]}, "guest_Voronoi_volume_A3": 13.4, "largest_move_of_the_host_A": 0.06, "guest_Bader_charge_e": 0.99, "guest_Hirshfeld_moment_muB": 0.0, "segregation_energy_eV": -0.35}}, {"form": "in place of Ru, 3.3 Å from the plane", "such_places_per_nm2": 3.66, "r²SCAN+rVV10": {"site_without_the_guest": {"neighbours": "12 Ru at a mean 2.65 Å", "Voronoi_volume_A3": 13.2}, "guest_to_neighbours_A": {"Ru": [2.56, 2.58, 2.6, 2.67, 2.67, 2.68, 2.7, 2.71, 2.71, 2.71, 2.72, 2.72]}, "guest_Voronoi_volume_A3": 13.4, "largest_move_of_the_host_A": 0.06, "guest_Bader_charge_e": 0.98, "guest_Hirshfeld_moment_muB": 0.0, "segregation_energy_eV": -0.34}}, {"form": "in place of Ru, 3.3 Å from the plane", "such_places_per_nm2": 3.66, "r²SCAN+rVV10": {"site_without_the_guest": {"neighbours": "12 Ru at a mean 2.65 Å", "Voronoi_volume_A3": 13.1}, "guest_to_neighbours_A": {"Ru": [2.54, 2.55, 2.58, 2.68, 2.68, 2.68, 2.71, 2.71, 2.71, 2.71, 2.71, 2.71]}, "guest_Voronoi_volume_A3": 13.4, "largest_move_of_the_host_A": 0.05, "guest_Bader_charge_e": 1.0, "guest_Hirshfeld_moment_muB": 0.0, "segregation_energy_eV": -0.34}}, {"form": "in place of Ru, 1.3 Å from the plane (the tightest site)", "such_places_per_nm2": 1.22, "r²SCAN+rVV10": {"site_without_the_guest": {"neighbours": "4 C at a mean 2.60 Å and 9 Ru at a mean 2.65 Å", "Voronoi_volume_A3": 12.8}, "guest_to_neighbours_A": {"C": [2.29, 2.72, 2.73, 2.73], "Ru": [2.55, 2.55, 2.55, 2.7, 2.7, 2.7, 2.71, 2.71, 2.71]}, "guest_Voronoi_volume_A3": 13.0, "largest_move_of_the_host_A": 0.07, "guest_Bader_charge_e": 0.95, "guest_Hirshfeld_moment_muB": 0.0, "segregation_energy_eV": 0.1}}, {"form": "in place of Ru, 1.3 Å from the plane (the roomiest site)", "such_places_per_nm2": 3.66, "r²SCAN+rVV10": {"site_without_the_guest": {"neighbours": "9 Ru at a mean 2.64 Å and 8 C at a mean 3.23 Å", "Voronoi_volume_A3": 14.4}, "guest_to_neighbours_A": {"Ru": [2.55, 2.55, 2.56, 2.7, 2.7, 2.7, 2.7, 2.72, 2.72], "C": [2.82, 2.92, 3.09, 3.19, 3.34, 3.39, 3.42]}, "guest_Voronoi_volume_A3": 14.4, "largest_move_of_the_host_A": 0.03, "guest_Bader_charge_e": 0.88, "guest_Hirshfeld_moment_muB": 0.0, "segregation_energy_eV": 0.13}}], "lowest_form": {"segregation_energy_eV": {"r²SCAN+rVV10": -0.4, "rev-vdW-DF2": -0.36, "RPBE+D4": -0.39}, "agreement": "The methods agree on the sign. In r²SCAN+rVV10, rev-vdW-DF2 and RPBE+D4 the interface binds the guest. They span 0.04 eV, or 10% of the largest."}, "cohesion": {"method": "The cell is parted between its two materials by 13 Å of vacuum, with a dipole correction, and relaxed. The change in the work of separation is the guest's energy on the faces less that in its lowest form at the interface (Rice and Wang's measure), so a positive one strengthens it and a negative one embrittles it. This is ideal brittle parting, with no plasticity, and it matters only as far as the guest gathers there. r²SCAN+rVV10 relaxed 4 of the potential's forms on the faces. The two materials stay joined at the cell's second interface.", "lab_check": "This sort missed its lab check, of the sign of a guest's effect on adhesion. With the guest in the lowest form that counted on either face, r²SCAN (in some cases r²SCAN+rVV10) had the right sign in 12 of 13 cases where it lowers a measured adhesion, and in 6 of 11 where it raises one (3 of 11 before we found values on oxides' faces unsound, and stopped counting them). With the guest kept on the wire's face those were 9 of 13 and 9 of 11. Most of the measurements are loose, and a bare face can be far more reactive than a real one.", "with_the_guest_on_the_face_of_the_wire": {"form": "in place of Ru, 2.0 Å beneath the outermost plane of the face of Ru", "r²SCAN+rVV10": {"site_without_the_guest": {"neighbours": "12 Ru at a mean 2.65 Å", "Voronoi_volume_A3": 13.1}, "guest_to_neighbours_A": {"Ru": [2.57, 2.57, 2.57, 2.68, 2.68, 2.69, 2.71, 2.71, 2.71, 2.71, 2.71, 2.71]}, "guest_Voronoi_volume_A3": 13.4, "largest_move_of_the_host_A": 0.06, "guest_Bader_charge_e": 1.0, "guest_Hirshfeld_moment_muB": 0.0, "change_in_work_function_eV": -0.06, "segregation_energy_eV": -0.35}, "rev-vdW-DF2": {"guest_Hirshfeld_moment_muB": 0.0}, "RPBE+D4": {"guest_Hirshfeld_moment_muB": 0.0}, "change_in_work_of_separation_eV_per_guest": {"r²SCAN+rVV10": 0.05, "rev-vdW-DF2": 0.04, "RPBE+D4": 0.12}, "at_this_coverage": {"r²SCAN+rVV10": {"J_m2": 0.01, "percent_of_the_clean_work": 1.4}}, "agreement": "In RPBE+D4 it raises the work of separation of the interface. In r²SCAN+rVV10 and rev-vdW-DF2 the value is within 0.05 eV of zero. They span 0.08 eV, or 67% of the largest."}, "with_the_guest_on_the_face_of_the_other_material": {"form": "added, 2.3 Å beyond the outermost plane of the face of C", "r²SCAN+rVV10": {"guest_to_neighbours_A": {"C": [2.4, 2.43, 2.98, 2.99]}, "largest_move_of_the_host_A": 0.1, "guest_Bader_charge_e": 0.36, "guest_Hirshfeld_moment_muB": 5.04, "change_in_work_function_eV": 0.07, "segregation_energy_eV": 7.97}, "rev-vdW-DF2": {"guest_Hirshfeld_moment_muB": 4.93}, "RPBE+D4": {"guest_Hirshfeld_moment_muB": 4.97}, "change_in_work_of_separation_eV_per_guest": {"r²SCAN+rVV10": 8.37, "rev-vdW-DF2": 8.66, "RPBE+D4": 8.6}, "at_this_coverage": {"r²SCAN+rVV10": {"J_m2": 1.64, "percent_of_the_clean_work": 227.5}}, "agreement": "The methods agree on the sign. In r²SCAN+rVV10, rev-vdW-DF2 and RPBE+D4 it raises the work of this parting, which isn't the easiest. They span 0.29 eV, or 3% of the largest."}}, "structure": {"about": "The lowest form at the interface, relaxed in r²SCAN+rVV10, in Å, from the guest outwards. The interface is normal to z.", "cell": [[9.439, 2.335, 0.0], [-6.742, 7.006, 0.0], [-5.394, 1.557, 21.679]], "atoms": "W 0.00 0.00 0.00; Ru 1.38 -0.77 2.04; Ru -1.36 -0.81 2.04; Ru -0.02 1.58 2.04; Ru 1.36 -0.79 -2.16; Ru -1.36 -0.78 -2.16; Ru 0.00 1.57 -2.16; Ru 1.35 -2.35 -0.02; Ru 1.36 2.34 -0.02; Ru -2.71 0.01 -0.02; Ru -1.37 2.34 -0.03; Ru 2.71 0.01 -0.03; Ru -1.35 -2.35 -0.03; Ru -2.70 1.56 2.07; Ru 2.70 1.55 2.08; Ru 0.00 -3.12 2.08; Ru 0.00 -3.11 -2.15; Ru 2.69 1.56 -2.15; Ru -2.69 1.55 -2.15; Ru 0.00 0.00 -4.27; C 1.01 0.97 4.27; C -1.35 0.39 4.27; C 0.33 -1.37 4.27; C -0.33 1.38 4.30; C 1.37 -0.41 4.30; C -1.04 -0.99 4.30; Ru 1.35 3.88 2.04; Ru -4.04 -0.77 2.04; Ru 2.69 -3.11 2.04; Ru -1.36 3.91 2.00; Ru -2.70 -3.13 2.00; Ru 4.06 -0.78 2.00; Ru 2.69 -3.12 -2.16; Ru 4.04 -0.77 -2.16; Ru 1.35 3.89 -2.16; Ru -4.05 -0.77 -2.16; Ru -4.03 2.33 -0.02; Ru 4.04 -2.33 -0.01; Ru -1.34 -2.34 -4.30; Ru 2.70 0.01 -4.30; Ru -1.35 2.34 -4.30; Ru -2.70 0.00 -4.30; Ru 1.35 -2.34 -4.30; Ru 1.35 2.34 -4.30; C 2.03 1.94 4.29; C -2.70 0.78 4.29; C 0.67 -2.73 4.29; Ru 5.40 0.00 -0.01; Ru -5.40 -0.02 -0.02; C 2.71 -0.80 4.62; C -0.67 2.74 4.63; C -2.04 -1.95 4.63; C 3.37 1.53 4.38; C -3.01 2.15 4.39; C 1.66 3.33 4.38; C -3.72 -0.23 4.37; C -0.36 -3.69 4.39; C 2.05 -3.11 4.38; Ru -5.39 1.56 1.99; C 3.71 0.17 4.68; C -2.01 3.12 4.68; C -1.70 -3.31 4.68; C 0.33 3.71 4.70; C -3.38 -1.57 4.70; C 3.05 -2.15 4.70; Ru -5.39 1.56 -2.16; Ru 0.00 -4.67 -4.29; Ru -4.05 2.33 -4.29; Ru 4.04 2.34 -4.29; Ru 4.04 -2.33 -4.29; Ru 5.39 -3.12 -2.16; Ru 1.35 -0.78 -6.42; Ru 0.00 1.56 -6.42; Ru -1.35 -0.78 -6.42; C -4.37 2.54 4.32; C -5.05 0.17 4.31; Ru 5.40 0.00 -4.29; C -5.39 1.55 4.21; C 5.05 -0.20 4.89; C 4.38 -2.54 4.89; Ru 6.75 -0.78 -2.16; Ru 2.70 1.56 -6.42; Ru 0.00 -3.11 -6.42; Ru 6.74 -2.34 -0.01; Ru -2.70 1.56 -6.42; Ru -6.75 2.35 -0.02; C 5.39 -1.56 5.01; Ru 4.05 -0.78 -6.42; Ru 2.70 -3.12 -6.43; C 0.00 0.00 7.68; C -0.34 1.36 7.73; C 1.35 -0.39 7.73; C -1.01 -0.98 7.73; C 0.67 2.33 7.78; C -1.69 1.75 7.78; C 2.36 0.58 7.78; C -2.36 -0.59 7.78; C 1.69 -1.75 7.78; C -0.67 -2.34 7.78; C -6.76 1.95 4.32; C 2.02 1.94 7.77; C -2.70 0.77 7.77; C 0.68 -2.72 7.77; Ru 6.74 -2.34 -4.29; Ru 5.39 1.56 -6.43; Ru -5.39 1.56 -6.43; Ru 0.00 0.00 -8.55; C 6.74 -1.95 4.89; C -2.02 3.11 7.90; C 0.34 3.69 7.90; C 3.71 0.20 7.90; C -1.68 -3.31 7.90; C 3.03 -2.14 7.90; C -3.37 -1.56 7.90; C -4.04 1.16 7.80; Ru 5.39 -3.11 -6.42; Ru -1.35 2.33 -8.56; Ru 2.70 0.00 -8.56; Ru -1.35 -2.34 -8.56; Ru 1.35 2.33 -8.56; Ru -2.70 0.00 -8.56; Ru 1.35 -2.34 -8.56; C -1.01 4.08 7.97; C 4.04 -1.17 7.97; C -3.03 -2.92 7.97; C -3.37 3.50 7.88; C -4.72 -1.17 7.88; C -4.38 2.53 7.81; C -5.06 0.19 7.81; Ru 6.74 -0.78 -6.42; Ru 4.04 -2.34 -8.56; Ru 4.04 2.34 -8.56; C 5.39 -1.56 8.03; C -5.73 2.92 7.80; C -6.41 0.58 7.80; Ru 5.39 0.00 -8.56; Ru 2.69 -4.67 -8.56; C -6.74 1.95 7.81; Ru -0.01 1.55 -10.60; Ru -1.34 -0.78 -10.60; Ru 1.35 -0.77 -10.60; Ru 8.09 -3.11 -6.43; Ru 2.69 1.55 -10.60; Ru -2.69 1.55 -10.60; Ru 0.00 -3.11 -10.60; Ru 6.74 -2.34 -8.56; Ru 4.05 -0.78 -10.59; Ru 2.70 -3.10 -10.60; C -8.09 2.33 7.88; Ru 5.40 1.55 -10.60; Ru -5.39 1.56 -10.62; Ru 5.39 -3.11 -10.59; Ru 6.74 -0.78 -10.59; Ru 9.44 -2.34 -8.56; Ru 8.08 -3.12 -10.60"}, "notes_on_the_results": {"doubts": ["In RPBE+D4, at the interface, the program questioned a state or an energy (dispersion_reference_change)."]}, "run_times": ["r²SCAN+rVV10 stresses of the perfect crystal, for its lattice, in the DFT code (2 atoms): 25 s on 16 vCPUs (AMD EPYC).", "relaxations with the learned potential PET-MAD, which propose the guest's sites, 3 runs (96 to 155 atoms): 140 to 363 s each on 16 vCPUs (AMD EPYC).", "r²SCAN+rVV10 relaxation, 19 runs (96 to 156 atoms): 114 to 3,702 s each on 8 vCPUs (AMD EPYC, Intel Xeon).", "r²SCAN+rVV10 single point, with a search for lower electronic states, in the DFT code, 2 runs (96 atoms): 807 to 1,477 s each on 8 vCPUs (AMD EPYC, Intel Xeon).", "rev-vdW-DF2 stresses of the perfect crystal, for its lattice, in the DFT code (2 atoms): 16 s on 16 vCPUs (AMD EPYC).", "rev-vdW-DF2 single point, with a search for lower electronic states, in the DFT code, 2 runs (96 atoms): 487 to 511 s each on 8 vCPUs (AMD EPYC).", "RPBE+D4 stresses of the perfect crystal, for its lattice, in the DFT code (2 atoms): 14 s on 16 vCPUs (AMD EPYC).", "RPBE+D4 single point, with a search for lower electronic states, in the DFT code, 2 runs (96 atoms): 320 to 488 s each on 8 vCPUs (AMD EPYC).", "r²SCAN+rVV10 single point, with a search for lower electronic states, in the DFT code, 8 runs (155 atoms): 730 to 2,073 s each on 16 vCPUs (AMD EPYC, Intel Xeon).", "rev-vdW-DF2 single point, with a search for lower electronic states, in the DFT code, 4 runs (155 to 156 atoms): 27 to 39 s each on one H100.", "rev-vdW-DF2 single point, with a search for lower electronic states, in the DFT code (155 atoms): 34 s on one H200.", "RPBE+D4 single point, with a search for lower electronic states, in the DFT code, 4 runs (155 to 156 atoms): 29 to 43 s each on one H100.", "RPBE+D4 single point, with a search for lower electronic states, in the DFT code (155 atoms): 34 s on one H200.", "r²SCAN+rVV10 single point, with a search for lower electronic states, in the DFT code (155 atoms): 67 s on one H200.", "r²SCAN+rVV10 single point, with a search for lower electronic states, in the DFT code, 3 runs (155 to 156 atoms): 42 to 229 s each on one H100.", "r²SCAN+rVV10 relaxation (156 atoms): 62 s on one H100."]}